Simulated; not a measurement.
{"formula": "K2Ag2NiCl6", "space_group": "C2/m", "property": "band gap", "method": {"name": "HSE06, without phonons or spin–orbit coupling", "program": "dft", "known_error": "In our tests on 44 magnetic insulators of 3d metals, HSE06 missed the measured gap, mostly an edge of absorption, by 0.7 eV on average, and was usually too wide."}, "notes": ["Excitations within a partly filled d shell can absorb light far below this gap.", "Coordinates of k are in the reciprocal axes of the conventional cell.", "The remaining notes are on the crystal's structure and ground state.", "r²SCAN+U+rVV10 can choose the wrong magnetic order, or give one to a crystal that really has none."], "caution": "The crystal's structure or ground state is in some doubt; see the notes after the results.", "structure": {"cell": {"a": 7.448, "b": 12.658, "c": 6.652, "beta": 101.41}, "sites": [["K", "4g", 0, 0.3347, 0], ["Ag", "4h", 0, 0.1224, 0.5], ["Ni", "2a", 0, 0, 0], ["Cl", "4i", 0.229, 0, 0.7915], ["Cl", "8j", 0.1737, 0.1378, 0.2221]], "relaxed_in": "r²SCAN+U+rVV10 (U = 2.4 eV on Ni)", "starting_structure": "a calculated one from the Alexandria database"}, "values": {"band_gap_eV": 3.73, "gap_type": "direct", "valence_top_at": "zone-boundary point k = (0, 1, 0.5)", "conduction_bottom_at": "zone-boundary point k = (0, 1, 0.5)", "least_direct_gap_eV": 3.73, "sizes_of_the_largest_moments_within_atomic_spheres_μB": {"Ni": 1.71}}, "ground_state": {"method": "r²SCAN+U+rVV10", "program": "dft", "energy_above_hull_meV_per_atom": 76, "band_gap_eV": 2.52, "magnetic_order": "ferromagnetic", "kind_of_order_is_decided_in_this_method": false}, "notes_on_the_results": {"notes": ["Both edges belong to the minority spin.", "The remaining notes are on the crystal's structure and ground state.", "The magnetic order is undecided, since the lowest states are too close to rank with confidence.", "The gap depends on the order: in r²SCAN+U+rVV10 and on the same k-points, another state, with opposed spins and no net moment, has a gap that is 0.06 eV wider."]}, "run_times": {"this_property": ["HSE06 single point with band energies (11 atoms, 24 k-points, bands at 4 k-points, spin-polarised): 31 s on 16 vCPUs (Intel Xeon)."]}}